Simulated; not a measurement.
{"formula": "Y5ScRh6", "space_group": "Cmmm", "property": "orbital make-up of the electronic states", "method": {"name": "r²SCAN, with Löwdin's projections of the states", "program": "our DFT code", "known_error": "In our tests on 61 crystals, our DFT code and VASP agreed within 0.05 eV on a centre and 1 point on a share nine times in ten, but another choice of orbitals often changes a share by 10 to 60% of itself, and typically moves a centre by 0.1 eV, or by 0.3 for an early metal's d and 0.7 for a metal's p."}, "notes": ["Our DFT code projects the states on free atoms' orbitals, made orthogonal by Löwdin's method, and our own script averages over energy, so counts and shares are approximate.", "A shell's centre is the mean energy of the middle 80% of its filled states, over all its element's atoms, and its marks are the means around their 10% and 90% points. Its count includes its share of the bonds, so a formally empty shell has one too.", "Energies are from the Fermi level, and states are counted down to −12 eV, or −17 for Y 4d and Sc 3d. A shell may have gaps between its marks, so its centre is a mean and needn't be a level. Weight in a distant band can pull a mark far out, and the centre too.", "Densities of states are of both spins, and are converged to about 5%, except beside narrow peaks and in dips. Those at the Fermi level are averaged over about 0.1 eV, so beside a steep edge they take in its tail.", "The rest of the states lies in shells that aren't named, such as most elements' outer s, or in no orbital, as between the atoms. Most metals' empty p shells aren't projected on, so their neighbours' counts and shares take in part of that weight.", "The d shells of Y and Sc are wide enough to take in part of the neighbours' states, so their weight in the filled states and at the Fermi level can be too high."], "structure": {"cell": {"a": 4.786, "b": 14.352, "c": 6.768}, "sites": [["Y", "2a", 0, 0, 0], ["Y", "4i", 0, 0.3335, 0], ["Y", "4j", 0, 0.3352, 0.5], ["Sc", "2d", 0, 0, 0.5], ["Rh", "4l", 0, 0.5, 0.2591], ["Rh", "8n", 0, 0.163, 0.2549]], "relaxed_in": "r²SCAN", "starting_structure": "a calculated one from the Alexandria database"}, "values": {"filled_shells": {"Y 4d": {"electrons_per_atom": 2.0, "centre_eV": -2.62, "lower_mark_eV": -3.9, "upper_mark_eV": -0.8}, "Sc 3d": {"electrons_per_atom": 1.6, "centre_eV": -2.41, "lower_mark_eV": -3.7, "upper_mark_eV": -0.7}, "Rh 4d": {"electrons_per_atom": 8.4, "centre_eV": -2.56, "lower_mark_eV": -3.6, "upper_mark_eV": -1.5}}, "states_at_the_fermi_level_per_eV_per_atom": 0.4, "mean_states_per_eV_per_atom_in_ranges_from_the_fermi_level": {"−1.5 to 0 eV": 0.46, "−0.3 to 0 eV": 0.33, "0 to 0.3 eV": 0.51, "0 to 1.5 eV": 0.68}, "shares_at_the_fermi_level_percent": {"Rh 4d": 48, "Y 4d": 28, "Sc 3d": 6, "the rest": 18}, "states_at_the_fermi_level_per_eV_per_atom_of_its_element": {"Y 4d": 0.27, "Sc 3d": 0.29, "Rh 4d": 0.38}}, "ground_state": {"method": "r²SCAN", "program": "our DFT code", "energy_above_hull_meV_per_atom": 19, "magnetic_order": "none"}, "notes_on_the_results": {"notes": ["Within 1.5 eV of the Fermi level the density of states, per eV and atom and averaged over about 0.1 eV, is highest (0.94) at +1.35 eV. Within 1.5 eV of the Fermi level it is lowest (0.32) at −0.10 eV."]}, "run_times": {"this_property": ["Our DFT code, r²SCAN single point with density of states (12 atoms, 384 k-points, 2,250-point k-mesh for the density of states): 67 s on 16 vCPUs (AMD EPYC)."]}}